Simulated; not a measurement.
{"series": "Wet etching by water, with 3 further water molecules: M(OH)₂(H₂O)–OSi(OH)₃", "what_changes": "the element M", "about": "These values are gathered from the members' own records, and the series may have further members that aren't given here. A pair of members is compared in the methods that have both. The methods disagree on it if two put it in opposite orders, each by more than any stated margin, and it's otherwise too close to tell if one is within that margin. Signs are counted likewise. A percentage is null where the mean size is within the margin. Agreement between methods doesn't show that they're right.", "quantities": [{"quantity": "the free-energy barrier at 25 °C, in kJ/mol, as the largest rise from the separate reactants, their complex or an intermediate", "methods_and_checks": ["Each cluster is a free molecule, whose name gives the bond that breaks after a dash, or as atoms 1 and 2 of its SMILES, and one step's rate isn't a film's etch rate. The functionals' values are def2-TZVPD single points by PySCF 2.15.1, in SMD water unless another continuum is named, on B3LYP-D4's structures, which a learned potential proposed, and with B3LYP-D4's vibrations. Any CCSD(T) is Psi4 1.11's DLPNO, with MP2's correction to the basis limit and ωB97M-V's solvation. The separate reactants are the cluster alone, and the etchant with its waters, each at 1 mol/L but for water, which is pure. Every method's barrier is along the path whose top is the lowest found by ωB97M-V, though it may start from a minimum beside that path, and every method's highest free energy is on that same path, which needn't be the lowest by the other methods. These calculations missed their check against measurements. ωB97M-V's barriers are 13 kJ/mol (17%) off on average for molecules in water, and order 49 of 53 clearly different pairs rightly, but its differences are about as far off as the measured ones are large. Against films' etch rates it's 27 kJ/mol (30%) off for Si, Ge and their compounds, and 44 (54%) too low for metals' oxides. It orders only 24 of 35 clear pairs of films rightly, and wrongly makes nitride faster than silica in dilute HF, and Ge slower than Si in H₂O₂.", "A metal starts with at most four neighbours here, fewer than it has in many solids, and so may react far more easily than its film. Its levels include its uptake of water, which is taken to be fast, so they aren't like for like with a nonmetal's. It can take up only the case's own few waters, which it shares with any second metal, so it may still have too few."], "members": [{"member": "Al(OH)₂(H₂O)–OSi(OH)₃", "note": "Hydrolysis.", "ωB97M-V": 40.7, "PBE0-D3(BJ)": 44.1, "r²SCAN-D4": 40.5, "LC-ωPBE-D3(BJ)": 42.1, "CCSD(T)": 43.8, "ωB97M-V in C-PCM": 40.8}, {"member": "Ga(OH)₂(H₂O)–OSi(OH)₃", "note": "Hydrolysis. Its record lists a doubt.", "ωB97M-V": 32.8, "PBE0-D3(BJ)": 33.3, "r²SCAN-D4": 32.6, "LC-ωPBE-D3(BJ)": 33.0, "ωB97M-V in C-PCM": 33.4}, {"member": "In(OH)₂(H₂O)–OSi(OH)₃", "note": "Hydrolysis.", "ωB97M-V": 28.8, "PBE0-D3(BJ)": 31.7, "r²SCAN-D4": 25.3, "LC-ωPBE-D3(BJ)": 30.7, "ωB97M-V in C-PCM": 30.3}, {"member": "Sc(OH)₂(H₂O)–OSi(OH)₃", "note": "Hydrolysis.", "ωB97M-V": 55.0, "PBE0-D3(BJ)": 45.9, "r²SCAN-D4": 47.3, "LC-ωPBE-D3(BJ)": 52.9, "ωB97M-V in C-PCM": 55.0}, {"member": "Y(OH)₂(H₂O)–OSi(OH)₃", "note": "Hydrolysis.", "ωB97M-V": 30.7, "PBE0-D3(BJ)": 29.5, "r²SCAN-D4": 26.2, "LC-ωPBE-D3(BJ)": 30.1, "ωB97M-V in C-PCM": 37.4}], "agreement": {"margin": 4.0, "all methods": {"on_each_member's_sign": {"agree": 5, "disagree": 0}, "on_each_pair's_order": {"agree": 5, "disagree": 0, "too_close_to_tell": 5}}, "PBE0-D3(BJ) against ωB97M-V": {"on_each_member's_sign": {"agree": 5, "disagree": 0}, "on_each_pair's_order": {"agree": 6, "disagree": 0, "too_close_to_tell": 4}, "mean_difference": -0.7, "mean_absolute_difference_as_percent_of_the_mean_size": 9.1, "mean_absolute_difference_in_changes_between_members_as_percent_of_their_mean_size": 46.6}, "r²SCAN-D4 against ωB97M-V": {"on_each_member's_sign": {"agree": 5, "disagree": 0}, "on_each_pair's_order": {"agree": 7, "disagree": 0, "too_close_to_tell": 3}, "mean_difference": -3.22, "mean_absolute_difference_as_percent_of_the_mean_size": 8.6, "mean_absolute_difference_in_changes_between_members_as_percent_of_their_mean_size": 30.9}, "LC-ωPBE-D3(BJ) against ωB97M-V": {"on_each_member's_sign": {"agree": 5, "disagree": 0}, "on_each_pair's_order": {"agree": 7, "disagree": 0, "too_close_to_tell": 3}, "mean_difference": 0.16, "mean_absolute_difference_as_percent_of_the_mean_size": 3.3, "mean_absolute_difference_in_changes_between_members_as_percent_of_their_mean_size": 16.0}, "ωB97M-V in C-PCM against ωB97M-V": {"on_each_member's_sign": {"agree": 5, "disagree": 0}, "on_each_pair's_order": {"agree": 6, "disagree": 0, "too_close_to_tell": 4}, "mean_difference": 1.78, "mean_absolute_difference_as_percent_of_the_mean_size": 4.7, "mean_absolute_difference_in_changes_between_members_as_percent_of_their_mean_size": 23.7}}}, {"quantity": "the path's highest free energy above the separate reactants at 25 °C, in kJ/mol", "methods_and_checks": ["Each cluster is a free molecule, whose name gives the bond that breaks after a dash, or as atoms 1 and 2 of its SMILES, and one step's rate isn't a film's etch rate. The functionals' values are def2-TZVPD single points by PySCF 2.15.1, in SMD water unless another continuum is named, on B3LYP-D4's structures, which a learned potential proposed, and with B3LYP-D4's vibrations. Any CCSD(T) is Psi4 1.11's DLPNO, with MP2's correction to the basis limit and ωB97M-V's solvation. The separate reactants are the cluster alone, and the etchant with its waters, each at 1 mol/L but for water, which is pure. Every method's barrier is along the path whose top is the lowest found by ωB97M-V, though it may start from a minimum beside that path, and every method's highest free energy is on that same path, which needn't be the lowest by the other methods. These calculations missed their check against measurements. ωB97M-V's barriers are 13 kJ/mol (17%) off on average for molecules in water, and order 49 of 53 clearly different pairs rightly, but its differences are about as far off as the measured ones are large. Against films' etch rates it's 27 kJ/mol (30%) off for Si, Ge and their compounds, and 44 (54%) too low for metals' oxides. It orders only 24 of 35 clear pairs of films rightly, and wrongly makes nitride faster than silica in dilute HF, and Ge slower than Si in H₂O₂.", "A metal starts with at most four neighbours here, fewer than it has in many solids, and so may react far more easily than its film. Its levels include its uptake of water, which is taken to be fast, so they aren't like for like with a nonmetal's. It can take up only the case's own few waters, which it shares with any second metal, so it may still have too few."], "members": [{"member": "Al(OH)₂(H₂O)–OSi(OH)₃", "ωB97M-V": 26.7, "PBE0-D3(BJ)": 21.4, "r²SCAN-D4": 15.4, "LC-ωPBE-D3(BJ)": 28.4, "CCSD(T)": 35.2, "ωB97M-V in C-PCM": 24.0}, {"member": "Ga(OH)₂(H₂O)–OSi(OH)₃", "ωB97M-V": 16.7, "PBE0-D3(BJ)": 9.1, "r²SCAN-D4": 5.3, "LC-ωPBE-D3(BJ)": 16.8, "ωB97M-V in C-PCM": 16.6}, {"member": "In(OH)₂(H₂O)–OSi(OH)₃", "ωB97M-V": 2.7, "PBE0-D3(BJ)": 5.0, "r²SCAN-D4": -11.0, "LC-ωPBE-D3(BJ)": 7.7, "ωB97M-V in C-PCM": -5.0}, {"member": "Sc(OH)₂(H₂O)–OSi(OH)₃", "ωB97M-V": 3.5, "PBE0-D3(BJ)": 3.2, "r²SCAN-D4": -7.5, "LC-ωPBE-D3(BJ)": 7.2, "ωB97M-V in C-PCM": -5.0}, {"member": "Y(OH)₂(H₂O)–OSi(OH)₃", "ωB97M-V": -13.5, "PBE0-D3(BJ)": -6.4, "r²SCAN-D4": -20.8, "LC-ωPBE-D3(BJ)": -9.5, "ωB97M-V in C-PCM": -47.2}], "agreement": {"margin": 4.0, "all methods": {"on_each_member's_sign": {"agree": 3, "disagree": 2}, "on_each_pair's_order": {"agree": 9, "disagree": 0, "too_close_to_tell": 1}}, "PBE0-D3(BJ) against ωB97M-V": {"on_each_member's_sign": {"agree": 3, "disagree": 0, "too_close_to_tell": 2}, "on_each_pair's_order": {"agree": 9, "disagree": 0, "too_close_to_tell": 1}, "mean_difference": -0.76, "mean_absolute_difference_as_percent_of_the_mean_size": 35.8, "mean_absolute_difference_in_changes_between_members_as_percent_of_their_mean_size": 39.2}, "r²SCAN-D4 against ωB97M-V": {"on_each_member's_sign": {"agree": 3, "disagree": 0, "too_close_to_tell": 2}, "on_each_pair's_order": {"agree": 9, "disagree": 0, "too_close_to_tell": 1}, "mean_difference": -10.9, "mean_absolute_difference_as_percent_of_the_mean_size": 86.7, "mean_absolute_difference_in_changes_between_members_as_percent_of_their_mean_size": 14.0}, "LC-ωPBE-D3(BJ) against ωB97M-V": {"on_each_member's_sign": {"agree": 3, "disagree": 0, "too_close_to_tell": 2}, "on_each_pair's_order": {"agree": 9, "disagree": 0, "too_close_to_tell": 1}, "mean_difference": 2.9, "mean_absolute_difference_as_percent_of_the_mean_size": 23.0, "mean_absolute_difference_in_changes_between_members_as_percent_of_their_mean_size": 12.8}, "ωB97M-V in C-PCM against ωB97M-V": {"on_each_member's_sign": {"agree": 3, "disagree": 0, "too_close_to_tell": 2}, "on_each_pair's_order": {"agree": 9, "disagree": 0, "too_close_to_tell": 1}, "mean_difference": -10.5, "mean_absolute_difference_as_percent_of_the_mean_size": 83.5, "mean_absolute_difference_in_changes_between_members_as_percent_of_their_mean_size": 77.3}}}, {"quantity": "the free energy of the whole reaction with the neutral reagent, between separate molecules with no explicit water at 25 °C, in kJ/mol", "methods_and_checks": ["Each cluster is a free molecule, whose name gives the bond that breaks after a dash, or as atoms 1 and 2 of its SMILES, and one step's rate isn't a film's etch rate. The functionals' values are def2-TZVPD single points by PySCF 2.15.1, in SMD water unless another continuum is named, on B3LYP-D4's structures, which a learned potential proposed, and with B3LYP-D4's vibrations. Any CCSD(T) is Psi4 1.11's DLPNO, with MP2's correction to the basis limit and ωB97M-V's solvation. The separate reactants are the cluster alone, and the etchant with its waters, each at 1 mol/L but for water, which is pure.", "Against eight measured equilibria, ωB97M-V's net reactions are 28 kJ/mol (109%) too favourable for the four in which HF replaces a borate's OH, and 6 (47%) off on average for the rest."], "members": [{"member": "Al(OH)₂(H₂O)–OSi(OH)₃", "ωB97M-V": 16.0, "PBE0-D3(BJ)": 18.4, "r²SCAN-D4": 17.6, "LC-ωPBE-D3(BJ)": 17.9, "CCSD(T)": 17.4, "ωB97M-V in C-PCM": 22.9}, {"member": "Ga(OH)₂(H₂O)–OSi(OH)₃", "ωB97M-V": 10.3, "PBE0-D3(BJ)": 12.4, "r²SCAN-D4": 11.9, "LC-ωPBE-D3(BJ)": 12.1, "CCSD(T)": 10.4, "ωB97M-V in C-PCM": 16.5}, {"member": "In(OH)₂(H₂O)–OSi(OH)₃", "ωB97M-V": 11.4, "PBE0-D3(BJ)": 12.9, "r²SCAN-D4": 11.9, "LC-ωPBE-D3(BJ)": 13.1, "CCSD(T)": 13.0, "ωB97M-V in C-PCM": 17.2}, {"member": "Sc(OH)₂(H₂O)–OSi(OH)₃", "ωB97M-V": 18.2, "PBE0-D3(BJ)": 20.3, "r²SCAN-D4": 18.1, "LC-ωPBE-D3(BJ)": 20.1, "CCSD(T)": 21.9, "ωB97M-V in C-PCM": 23.1}, {"member": "Y(OH)₂(H₂O)–OSi(OH)₃", "ωB97M-V": 25.5, "PBE0-D3(BJ)": 27.6, "r²SCAN-D4": 26.9, "LC-ωPBE-D3(BJ)": 27.3, "CCSD(T)": 27.6, "ωB97M-V in C-PCM": 20.3}], "agreement": {"margin": 4.0, "all methods": {"on_each_member's_sign": {"agree": 5, "disagree": 0}, "on_each_pair's_order": {"agree": 4, "disagree": 0, "too_close_to_tell": 6}}, "PBE0-D3(BJ) against ωB97M-V": {"on_each_member's_sign": {"agree": 5, "disagree": 0}, "on_each_pair's_order": {"agree": 8, "disagree": 0, "too_close_to_tell": 2}, "mean_difference": 2.04, "mean_absolute_difference_as_percent_of_the_mean_size": 12.5, "mean_absolute_difference_in_changes_between_members_as_percent_of_their_mean_size": 4.8}, "r²SCAN-D4 against ωB97M-V": {"on_each_member's_sign": {"agree": 5, "disagree": 0}, "on_each_pair's_order": {"agree": 8, "disagree": 0, "too_close_to_tell": 2}, "mean_difference": 1.0, "mean_absolute_difference_as_percent_of_the_mean_size": 6.4, "mean_absolute_difference_in_changes_between_members_as_percent_of_their_mean_size": 12.1}, "LC-ωPBE-D3(BJ) against ωB97M-V": {"on_each_member's_sign": {"agree": 5, "disagree": 0}, "on_each_pair's_order": {"agree": 8, "disagree": 0, "too_close_to_tell": 2}, "mean_difference": 1.82, "mean_absolute_difference_as_percent_of_the_mean_size": 11.2, "mean_absolute_difference_in_changes_between_members_as_percent_of_their_mean_size": 1.3}, "CCSD(T) against ωB97M-V": {"on_each_member's_sign": {"agree": 5, "disagree": 0}, "on_each_pair's_order": {"agree": 8, "disagree": 0, "too_close_to_tell": 2}, "mean_difference": 1.78, "mean_absolute_difference_as_percent_of_the_mean_size": 10.9, "mean_absolute_difference_in_changes_between_members_as_percent_of_their_mean_size": 21.2}, "ωB97M-V in C-PCM against ωB97M-V": {"on_each_member's_sign": {"agree": 5, "disagree": 0}, "on_each_pair's_order": {"agree": 4, "disagree": 0, "too_close_to_tell": 6}, "mean_difference": 3.72, "mean_absolute_difference_as_percent_of_the_mean_size": 35.6, "mean_absolute_difference_in_changes_between_members_as_percent_of_their_mean_size": 68.5}}}]}